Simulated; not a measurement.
{"formula": "CdZn2S3", "space_group": "Cc", "property": "surface energy and band edges", "of": {"face": "(0 1 0)", "termination": "CdZnS, with S at 0.13 Å beneath it as cut"}, "method": {"name": "r²SCAN on a slab, with HSE06 for the band edges that are marked so", "program": "dft", "known_error": "In our tests on ten faces, ionisation energies were on average 0.4 eV off in HSE06 and 0.8 in r²SCAN, and up to 1.1 and 1.7 too low (MgO), and seven faces' affinities 0.3 and 0.4 eV off on average, and up to 0.9 and 1.2; the surface energy is untested."}, "notes": ["The cut breaks 4.6 Cd–S (2.53 Å) and 4.6 Zn–S (2.35 Å) bonds per nm², for the two new faces together.", "The slab is bare and stoichiometric. A learned potential (PET-OMat) chose its cut and starting positions, from which r²SCAN relaxed it, with its middle held. A reconstruction may have been missed.", "The remaining notes are on the crystal's structure and ground state.", "The gap in r²SCAN is typically 20 to 30% too narrow, by our tests."], "values": {"surface_energy_J_per_m2": 0.51, "ionisation_energy_eV": 6.23, "electron_affinity_eV": 4.05, "ionisation_energy_hse06_eV": 6.66, "electron_affinity_hse06_eV": 3.83, "gap_at_face_eV": 2.18, "tensile_surface_stress_averaged_over_directions_N_per_m": 0.1, "outer_atoms_move_out_from_slab_middle_A": {"Cd": -0.39, "Zn": -0.49, "S": 0.1}}, "structure": {"cell": {"a": 6.787, "b": 11.804, "c": 6.76, "beta": 109.08}, "sites": [["Cd", "4a", 0, 0.0869, 0], ["Zn", "4a", 0.0004, 0.417, 0.0028], ["Zn", "4a", 0.0017, 0.2547, 0.5038], ["S", "4a", 0.1053, 0.4185, 0.3696], ["S", "4a", 0.1357, 0.2625, 0.8717], ["S", "4a", 0.1386, 0.0947, 0.3946]], "relaxed_in": "r²SCAN", "starting_structure": "a calculated one from the Alexandria database", "slab": {"atoms": 36, "thickness_A": 17.7, "surface_cell": {"a": 6.76, "b": 6.79, "gamma": 109.1}}}, "ground_state": {"method": "r²SCAN", "program": "dft", "energy_above_hull_meV_per_atom": 10, "magnetic_order": "none"}, "run_times": {"this_property": ["The learned potential PET-OMat, first guess at the structure, which DFT may not use (12 atoms): 11 s on 4 vCPUs (Intel Xeon).", "The learned potential PET-OMat, screening and relaxations of candidate slabs, 3 runs (at most 128 atoms): from 30 s (1 face) to 3.9 min (14 faces) on 16 vCPUs, summing to 5.4 min.", "r²SCAN relaxation in a fixed cell, 2 runs (cell with vacuum): 31 s (24 atoms, 9 k-points, 3 steps) and 2.6 min (72 atoms, 4 k-points, 4 steps) on 4 vCPUs (Intel Xeon 6975P-C).", "r²SCAN single point, 5 runs: from 16 s (12 atoms, 45 k-points) to 2.7 min (72 atoms, 4 k-points, cell with vacuum) on 4 vCPUs (Intel Xeon), summing to 4.4 min.", "r²SCAN relaxation in a fixed cell, 4 runs (cell with vacuum): from 23 s (36 atoms, 9 k-points, 5 steps) to 89 s (108 atoms, 4 k-points, 5 steps) on 16 vCPUs (AMD EPYC), summing to 3.8 min.", "r²SCAN single point, 2 runs (cell with vacuum): 18 s (24 atoms, 4 k-points) and 40 s (36 atoms, 9 k-points) on 4 vCPUs (AMD EPYC).", "r²SCAN single point, 7 runs (cell with vacuum): from 18 s (72 atoms, 2 k-points) to 90 s (108 atoms, 6 k-points) on 16 vCPUs, summing to 6.2 min.", "r²SCAN single point with band energies, 3 runs (cell with vacuum): from 38 s (36 atoms, 9 k-points, bands at 20 k-points) to 3.0 min (108 atoms, 4 k-points, bands at 12 k-points) on 16 vCPUs (AMD EPYC), summing to 6.5 min.", "r²SCAN single point with band energies, 2 runs (12 atoms, bands at 1 k-point): 8 s (3×3×3 k-mesh) and 10 s (36 k-points) on 4 vCPUs (AMD EPYC).", "HSE06 single point, 4 runs: from 14 s (12 atoms, 36 k-points) to 3.5 min (72 atoms, 4 k-points, cell with vacuum) on 16 vCPUs (AMD EPYC), summing to 5.7 min.", "Together these used 8.0 vCPU-hours.", "These runs were for 3 cuts of its faces together."]}}